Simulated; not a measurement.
{"subject": "Si₃Ge with N on 2.08% of the Si sites (7.5×10²⁰ cm⁻³)", "series": ["Dopants on 2.08% of the Si sites of Si₃Ge (7.5×10²⁰ cm⁻³)", "N on Si in Si₃Ge"], "host": {"name": "Si₃Ge", "space_group": "P-4m2", "conventional_vectors_ang": {"a": [0.0, -3.886, 0.0], "b": [3.886, 0.0, 0.0], "c": [0.0, 0.0, 5.493]}, "about": "Its lattice was relaxed beforehand in our DFT code, with r²SCAN. It's an ordered model of an alloy whose real crystals are usually disordered.", "conduction_edge_at": "M", "valence_edge_at": "Γ"}, "cell": {"about": "One neutral dopant in a periodic cell with the undoped lattice, so the dopants form an ordered array, all of them substitutional, with no pairs, clusters or compensating defects. It doesn't show whether so much can be dissolved, or how much of it would be active in a real sample. In particular, one neutral dopant can't form a negative DX centre by taking another's electron.", "formula": "Ge16Si47N", "nearest_dopants_apart_ang": 11.0, "vectors_ang": [[0.0, 0.0, -10.985], [7.771, 7.771, 5.493], [7.771, -7.771, -5.493]]}, "structure": {"method": "r²SCAN in VASP 6.6.1 (our patched build), on a k-mesh of 3×3×3, through Γ, with our own optimiser. PBEsol first relaxed 12 starts with no symmetry in a cell of 64 atoms: the dopant on each of the 2 distinct sites, and on the best one or two, with its neighbours moved out or in, with a bond broken in either of two ways, and shaken. r²SCAN then relaxed the lowest few there, each with the symmetry that it nearly had, and the best once more with no symmetry and a bond stretched. A form with less symmetry is taken only if it's lower by about 0.03 eV. In r²SCAN, a dopant whose valence differs from the replaced atom's began with a moment, and unless one is given lost it, or was lower without it. A hybrid's own relaxation, which wasn't run, might trap a carrier that this leaves free.", "site": "Si 1c, beside 4 Si", "point_group": "m", "keeps_the_site's_symmetry": false, "dopant's_move_ang": 0.61, "bonds_ang": ["Si 1.840", "Si 1.850", "Si 1.850", "Si 3.168"], "moment_bohr_magnetons": 1.0, "the_replaced_atom's_bonds_ang": ["Si 2.362", "Si 2.362", "Si 2.362", "Si 2.362"], "atoms_near_the_dopant_ang": ["N 0.000 0.000 0.000", "Si 1.257 0.000 -1.344", "Si -0.356 -1.598 0.862", "Si -0.356 1.598 0.862", "Si -2.624 0.000 -1.775", "Si 3.383 0.000 -0.303", "Ge 1.470 -1.922 2.389", "Ge 1.470 1.922 2.389", "Ge 1.352 -1.864 -2.960", "Ge 1.352 1.864 -2.960", "Ge -2.361 -1.844 2.284", "Ge -2.361 1.844 2.284", "Si -0.488 3.727 -0.348", "Si -0.488 -3.727 -0.348", "Si 3.437 -1.965 1.006", "Si 3.437 1.965 1.006", "Si 1.474 0.000 3.828"], "other_forms": [{"energy_over_it_eV": 0.32, "site": "Si 1c, beside 4 Si", "point_group": "-42m", "keeps_the_site's_symmetry": true, "dopant's_move_ang": 0.0, "bonds_ang": ["Si 2.040", "Si 2.040", "Si 2.040", "Si 2.040"]}, {"energy_over_it_eV": 0.37, "site": "Si 2g, beside 2 Si and 2 Ge", "point_group": "mm2", "keeps_the_site's_symmetry": true, "dopant's_move_ang": 0.11, "bonds_ang": ["Si 1.938", "Si 1.938", "Ge 2.250", "Ge 2.250"]}]}, "lattice_strain": {"method": "r²SCAN in VASP 6.6.1 (our patched build): the doped cell's stress, less the undoped cell's and corrected for the plane waves' cutoff and the forces left on its atoms, over the host's stiffness. This is the strain that would free the cell, to first order, averaged over the dopant's orientations. It includes the free carriers' own effect. The bands below are at the undoped lattice, and the gap's further change is the undoped host's under this strain, in r²SCAN.", "known_error": "Against measured lattices, for 17 dopants in Si, Ge, diamond, GaAs, GaSb and two oxides, the median error in the strain over the dopants' density was 0.25 Å³, or 9%, with every sign right, which passed our check. In those oxides, Nb's in SrTiO₃ was 1% too large, and Sn's in In₂O₃ 37% too small. It has no layered host.", "mean_linear_strain_percent": -0.448, "by_axis_percent": {"across c": -0.415, "along c": -0.514}, "linear_strain_over_the_dopants'_density_ang3": -5.95, "gap's_further_change_eV": -0.021}, "bands": {"method": "Each method is a self-consistent run in VASP 6.6.1 (our patched build) on the structure above, with a Gaussian smearing of 0.08 eV and no spin–orbit coupling. Our own script unfolds its orbitals by projecting them on the host's Bloch states. A doped cell's band edge is where most of the weight of the host's edge state has gone, so the dopant's own states may lie in the gap beyond it. Where the dopant splits degenerate states, an edge or valley is the mean of those that fold onto one k-point of the cell. Changes are from the same cell with no dopant, and an edge's own shift is against the mean potential at the cores of the host's atoms beyond the dopant's neighbours. A share on an atom is that of the weight within all the atoms' spheres. Carriers count as free where over half of their orbital (or 35%, if that gives a whole number of them) lies on the host's few states nearest the edge, or nearly all on its nearest dozen, and the edge itself holds some. Two filled orbitals that share one such state evenly count as one. The plane waves reach 430 eV, with the PAW files Ge_GW, N_GW and Si_GW.", "known_error": "Which of a dopant's carriers are bound, and its own levels, weren't checked against measurements, and one dopant in a cell can't be a mixture of charge states. Mo on 6.25% of In₂O₃'s In sites has no free electrons here in HSE06, though measured Mo-doped films have 2 to 5×10²⁰ cm⁻³. In our tests on F in ZnO and Al in Si, a cutoff of 620 eV with finer grids moved the meta-GGAs' change of gap, Fermi level and mass by at most 1%. For Al in 54 atoms of Si, a finer k-mesh moved HSE06's by 3%, 1% and under 1%. The array's shape matters. For 147 dopants in two shapes of cell, scaled to one concentration, r²SCAN's change of gap differed by a median of 0.012 eV (28% of it), and for one in ten by over 0.04 eV, or more than its own size.", "HSE06, a screened hybrid": {"k_mesh": "2×2×2, shifted off Γ", "spin": "It was started with a moment, and the array's moments are all parallel. An edge's level is the two spins' mean.", "outcome": "It gives no free carriers.", "moment_bohr_magnetons": {"cell": 1.0, "in_the_dopant's_sphere": 0.05, "in_its_neighbours'": 0.23}, "undoped_gap_eV": 0.907, "gap_change_eV": 0.058, "conduction_edge": {"shift_eV": 0.023, "weight_kept_percent": 96, "on_the_dopant_percent": 0.0, "minority_spin_over_majority_eV": 0.016}, "valence_edge": {"shift_eV": -0.035, "weight_kept_percent": 88, "on_the_dopant_percent": 1.9, "split_in_the_majority_spin_between": [{"shift_eV": -0.14, "weight_percent": 13}, {"shift_eV": -0.087, "weight_percent": 45}, {"shift_eV": 0.134, "weight_percent": 30}], "minority_spin_over_majority_eV": -0.032}, "gap_between_the_cell's_filled_and_empty_bands_at_the_k_points_run_eV": 0.788, "next_valleys": [{"band": "conduction", "at": "0.33 of the way from Γ to Z", "from_the_edge_when_undoped_eV": 0.179, "change_eV": null}], "conduction_band_at_the_level_that_one_electron_for_each_dopant_would_reach": {"slope_over_the_undoped_band's": 0.74, "at_each_pair_of_k_points": [0.7, 0.77], "with_only_the_seven_nearest_put_down_to_the_array": 0.72, "with_the_array's_own_slowing": 0.68, "weight_kept_percent": 65, "on_the_dopant_percent": 3.1, "mostly_in_its_shell": "s", "on_the_replaced_atom_when_undoped_percent": 1.5}, "notes": ["The cell's own gap is narrower than that between these edges, since other states lie between them."]}, "r²SCAN, a meta-GGA": {"k_mesh": "3×3×3, through Γ", "spin": "It was started with a moment, and the array's moments are all parallel. An edge's level is the two spins' mean.", "outcome": "It gives no free carriers.", "moment_bohr_magnetons": {"cell": 1.0, "in_the_dopant's_sphere": 0.05, "in_its_neighbours'": 0.24}, "undoped_gap_eV": 0.553, "gap_change_eV": 0.067, "conduction_edge": {"shift_eV": 0.023, "weight_kept_percent": 95, "on_the_dopant_percent": 0.0, "minority_spin_over_majority_eV": 0.011}, "valence_edge": {"shift_eV": -0.044, "weight_kept_percent": 87, "on_the_dopant_percent": 2.2, "split_in_the_minority_spin_between": [{"shift_eV": -0.134, "weight_percent": 13}, {"shift_eV": -0.081, "weight_percent": 45}, {"shift_eV": 0.005, "weight_percent": 29}], "minority_spin_over_majority_eV": -0.031}, "gap_between_the_cell's_filled_and_empty_bands_at_the_k_points_run_eV": 0.461, "next_valleys": [{"band": "conduction", "at": "0.33 of the way from Γ to Z", "from_the_edge_when_undoped_eV": 0.189, "change_eV": null}], "conduction_band_at_the_level_that_one_electron_for_each_dopant_would_reach": {"slope_over_the_undoped_band's": 0.72, "at_each_pair_of_k_points": [0.67, 0.76], "with_only_the_seven_nearest_put_down_to_the_array": 0.7, "with_the_array's_own_slowing": 0.66, "weight_kept_percent": 61, "on_the_dopant_percent": 3.3, "mostly_in_its_shell": "s", "on_the_replaced_atom_when_undoped_percent": 1.5}, "notes": ["The cell's own gap is narrower than that between these edges, since other states lie between them."]}, "TASK, a meta-GGA made for band gaps": {"k_mesh": "3×3×3, through Γ", "spin": "It was started with a moment, and the array's moments are all parallel. An edge's level is the two spins' mean.", "outcome": "It gives no free carriers.", "moment_bohr_magnetons": {"cell": 1.0, "in_the_dopant's_sphere": 0.05, "in_its_neighbours'": 0.28}, "undoped_gap_eV": 0.756, "gap_change_eV": 0.071, "conduction_edge": {"shift_eV": 0.024, "weight_kept_percent": 95, "on_the_dopant_percent": 0.1, "minority_spin_over_majority_eV": 0.021}, "valence_edge": {"shift_eV": -0.047, "weight_kept_percent": 88, "on_the_dopant_percent": 2.0, "split_in_the_majority_spin_between": [{"shift_eV": -0.158, "weight_percent": 12}, {"shift_eV": -0.104, "weight_percent": 45}, {"shift_eV": 0.129, "weight_percent": 31}], "minority_spin_over_majority_eV": -0.034}, "gap_between_the_cell's_filled_and_empty_bands_at_the_k_points_run_eV": 0.641, "next_valleys": [{"band": "conduction", "at": "0.33 of the way from Γ to Z", "from_the_edge_when_undoped_eV": 0.254, "change_eV": null}], "conduction_band_at_the_level_that_one_electron_for_each_dopant_would_reach": {"slope_over_the_undoped_band's": 0.73, "at_each_pair_of_k_points": [0.69, 0.76], "with_only_the_seven_nearest_put_down_to_the_array": 0.72, "with_the_array's_own_slowing": 0.67, "weight_kept_percent": 62, "on_the_dopant_percent": 3.3, "mostly_in_its_shell": "s", "on_the_replaced_atom_when_undoped_percent": 1.6}, "notes": ["The cell's own gap is narrower than that between these edges, since other states lie between them."]}, "LAK, a meta-GGA made for gaps and bonding": {"k_mesh": "3×3×3, through Γ", "spin": "It was started with a moment, and the array's moments are all parallel. An edge's level is the two spins' mean.", "outcome": "It gives no free carriers.", "moment_bohr_magnetons": {"cell": 1.0, "in_the_dopant's_sphere": 0.06, "in_its_neighbours'": 0.26}, "undoped_gap_eV": 0.929, "gap_change_eV": 0.051, "conduction_edge": {"shift_eV": 0.021, "weight_kept_percent": 95, "on_the_dopant_percent": 0.0, "minority_spin_over_majority_eV": 0.009}, "valence_edge": {"shift_eV": -0.03, "weight_kept_percent": 88, "on_the_dopant_percent": 2.0, "split_in_the_majority_spin_between": [{"shift_eV": -0.134, "weight_percent": 13}, {"shift_eV": -0.084, "weight_percent": 45}, {"shift_eV": 0.136, "weight_percent": 30}], "minority_spin_over_majority_eV": -0.026}, "gap_between_the_cell's_filled_and_empty_bands_at_the_k_points_run_eV": 0.809, "next_valleys": [{"band": "conduction", "at": "0.33 of the way from Γ to Z", "from_the_edge_when_undoped_eV": 0.156, "change_eV": null}], "notes": ["The cell's own gap is narrower than that between these edges, since other states lie between them."]}, "agreement": "The methods agree on the number of free carriers. At the undoped lattice the gap widens in HSE06, r²SCAN, TASK and LAK."}, "run_times": ["PBEsol relaxation of a doped cell in VASP, 12 runs (64 atoms): 324 to 1,067 s each on 8 vCPUs (AMD EPYC, Intel Xeon).", "r²SCAN relaxation of a doped cell in VASP, 4 runs (64 atoms): 698 to 3,271 s each on 32 vCPUs (AMD EPYC, Intel Xeon).", "r²SCAN bands of the doped cell in VASP (64 atoms): 764 s on 32 vCPUs (Intel Xeon).", "r²SCAN bands of the undoped cell in VASP (64 atoms): 377 s on 32 vCPUs (AMD EPYC).", "TASK bands of the doped cell in VASP (64 atoms): 1,193 s on 32 vCPUs (AMD EPYC).", "TASK bands of the undoped cell in VASP (64 atoms): 253 s on 32 vCPUs (Intel Xeon).", "LAK bands of the doped cell in VASP (64 atoms): 1,374 s on 32 vCPUs (Intel Xeon).", "LAK bands of the undoped cell in VASP (64 atoms): 809 s on 32 vCPUs (AMD EPYC).", "HSE06 bands of the doped cell in VASP (64 atoms): 4,678 s on 32 vCPUs (Intel Xeon).", "HSE06 bands of the undoped cell in VASP (64 atoms): 2,957 s on 32 vCPUs (AMD EPYC).", "r²SCAN stress of the doped cell in VASP (64 atoms): 1,438 s on 32 vCPUs (AMD EPYC).", "r²SCAN stress of the undoped cell in VASP (64 atoms): 439 s on 32 vCPUs (Intel Xeon)."]}